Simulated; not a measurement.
{"formula": "MoO2ICl", "space_group": "Cc", "property": "electric field gradients and quadrupole couplings", "method": {"name": "r²SCAN+rVV10", "program": "dft", "known_error": "In our tests on 74 crystals, 83 quadrupole couplings of various elements lay typically 10% from the measured ones, and within 25% four times in five, though small ones can be far off."}, "notes": ["The gradients are for atoms at rest. Vzz is the tensor's principal value of largest size. A coupling is the size of eQVzz/h, for the isotope's tabulated quadrupole moment Q (Stone, IAEA, INDC(NDS)-0833, 2021). A site's number counts its element's sites in the structure's order.", "Spin–orbit coupling is left out, which can move the gradients at and beside I. In our tests it moved some heavy elements' by next to nothing, and Bi's in Bi₂Se₃ by over half.", "The remaining notes are on the crystal's structure and ground state.", "With spin–orbit coupling a gap in r²SCAN+rVV10 is usually too narrow, so it needn't be nearer the real one than the gap without."], "caution": "Some of these results are doubtful; see the notes after them.", "values": {"sites": {"Mo": {"Vzz_1e21_V_per_m2": -18.6, "asymmetry": 0.17, "isotope": "95Mo", "quadrupole_coupling_size_MHz": 9.89, "highest_NQR_line_MHz": 2.95}, "O1": {"Vzz_1e21_V_per_m2": -5.6, "asymmetry": 0.3, "isotope": "17O", "quadrupole_coupling_size_MHz": 3.47, "highest_NQR_line_MHz": 1.02}, "O2": {"Vzz_1e21_V_per_m2": 2.77, "asymmetry": 0.82, "isotope": "17O", "quadrupole_coupling_size_MHz": 1.71, "highest_NQR_line_MHz": 0.466}, "I": {"Vzz_1e21_V_per_m2": -39.6, "asymmetry": 0.07, "isotope": "127I", "quadrupole_coupling_size_MHz": 659, "highest_NQR_line_MHz": 198}, "Cl": {"Vzz_1e21_V_per_m2": 13.7, "asymmetry": 0.2, "Vzz_axis": "towards a neighbouring Mo", "isotope": "35Cl", "quadrupole_coupling_size_MHz": 27.0, "highest_NQR_line_MHz": 13.6}}}, "structure": {"cell": {"a": 15.776, "b": 4.03, "c": 7.332, "beta": 103.43}, "sites": [["Mo", "4a", 0, 0.0928, 0], ["O", "4a", 0.0011, -0.0002, 0.7504], ["O", "4a", 0.0016, 0.4854, 0.5007], ["I", "4a", 0.1745, -0.0061, 0.5869], ["Cl", "4a", 0.3504, 0.4987, 0.9249]], "relaxed_in": "r²SCAN+rVV10", "starting_structure": "a calculated one from the Open Quantum Materials Database"}, "ground_state": {"method": "r²SCAN+rVV10", "program": "dft", "energy_above_hull_meV_per_atom": 22, "magnetic_order": "none"}, "notes_on_the_results": {"notes": ["By Löwdin's projections, Cl's p orbital along the axis of Vzz holds 1.63 electrons, and the two across it 1.86 each on average. These counts move charge from anions to cations, so they compare only between sites with like neighbours, and to about 0.03 electron. In our tests such counts followed large changes of a gradient, but not always those of about 10%.", "Where the asymmetry is near 1, Vzz's sign and axis say little.", "The remaining notes are on the crystal's structure and ground state.", "At its size, the gap in r²SCAN+rVV10 is typically 20 to 40% too narrow, by our tests, and can be under half the real one."]}, "run_times": {"this_property": ["r²SCAN+rVV10 single point with electric field gradients (10 atoms, 200 k-points): 19 s on 16 vCPUs (Intel Xeon).", "r²SCAN+rVV10 single point (10 atoms, 200 k-points): 16 s on 16 vCPUs (Intel Xeon).", "Together these used 9.3 vCPU-minutes."]}}